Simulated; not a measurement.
{"material": "Y₂Au on GaAs(001)", "family": "metallic compounds on III–V and II–VI semiconductors", "design": {"semiconductor": "GaAs", "face": "(001)", "contact": "Y2Au"}, "name": "Y₂Au on GaAs(001)", "semiconductor": "GaAs", "semiconductor_face": "(001)", "contact": "Y2Au", "contact_structure": "relaxed from COD 2018284", "contact_space_group": "Pnma", "spin": "none, so any magnetic order is left out", "terminating_element": null, "segregated_element": null, "method": "Periodic cells of alternating semiconductor and contact, each with two interfaces and its own orientation of the contact, which takes the strain. The learned potential PET-MAD chose each cell's endings and arrangement. Our DFT code then relaxed all but the semiconductor's middle in r²SCAN (PAW, 480 eV). A barrier joins r²SCAN's Fermi level to the bulk's HSE06 band edges through the electrostatic potential in that middle, with spin–orbit coupling in the valence edge. It and the interface energy are means of the cell's two interfaces. The interface energy is against the bulk semiconductor and the strained contact, whose strain energy is the learned potential's, at the chemical potentials given, which are in the middle of any range that is left free, and against the pure element for any added atoms. That with no reservoir has each cell at the potentials that favour it least, of those that the two crystals allow. A relaxation has settled once its forces are under 0.12 eV/Å and the next step promises under 0.03 eV, or once they are under 0.35 eV/Å and two steps have gained under 0.03 eV.", "check_against_measurements": {"summary": "This method failed its comparison with measurements on such contacts. Against 47 published barriers of cleanly laid contacts on III–V crystals, nearly all pure metals and two on an antimony-covered face, it was 0.30 eV off (root mean square), and 0.19 eV too low on average. The difference between two contacts on one crystal was 0.22 eV off, which is worse than the 0.17 eV of predicting none, though the difference between two semiconductors under one metal did beat that. These compounds, the ordered alloys and interface energies are unchecked. So these values are this method's, and aren't known to be a real contact's.", "properties": {}}, "notes": ["arsenic's chemical potential is against its layers as r²SCAN relaxed them, which lie much further apart than in grey arsenic", "every interface is clean and at 0 K; the search lets the outer 3 to 4 Å of each crystal mix, which for a reactive metal can take up most or all of the contact, as that may be only 11 Å thick", "the search is short and can miss the lowest arrangement, and the barriers have no image lowering or band bending", "the k-mesh is shifted to leave out the zone's centre, so states at a band's very edge aren't sampled; a negative barrier means that the Fermi level lies in the band, and its size is rough", "VASP supplied the band edges' small steps from the k-mesh to the true extrema, and the spin–orbit shift"], "caution": "Some of these results are doubtful; see the notes after them.", "electron_barrier_eV": 0.14, "hole_barrier_eV": 1.08, "hse06_band_gap_eV": 1.23, "interface_energy_J_per_m2": -1.55, "interface_energy_with_no_reservoir_J_per_m2": -0.97, "values_are": "means over the cells", "cells_without_a_result": 0, "barrier_standard_error_eV": 0.14, "barrier_standard_error_is": "from the difference between a cell's two interfaces", "chemical_potentials_against_the_elements_eV": {"Ga": -0.45, "As": -0.45, "Y": -0.55, "Au": -1.1}, "cells": [{"contact_face": "(110)", "contact_strains_percent": [3.0, 0.5], "area_angstrom2": 80.4, "formula": "As48Au12Ga40Y28", "electron_barrier_eV": 0.14, "hole_barrier_eV": 1.08, "interface_energy_J_per_m2": -1.55, "rough_electron_barriers_at_the_semiconductors_upper_and_lower_faces_from_the_field_in_its_middle_eV": [0.29, 0.0], "k_mesh": [4, 4, 1], "largest_force_eV_per_angstrom": 0.051, "relaxation_settled": true, "thickest_mixed_layer_angstrom": 4.8, "contact_atoms": 40, "contact_atoms_over_3.6_angstrom_from_the_semiconductors": 10, "structure_from_the_learned_potential": {"lattice_angstrom": [[4.01, 8.019, 0.0], [-8.019, 4.01, 0.0], [-4.231, -1.883, 38.034]], "species": ["As", "Au", "Y", "As", "Au", "Y", "Y", "Y", "As", "Y", "As", "As", "As", "As", "Y", "Y", "Y", "Ga", "Ga", "Ga", "Ga", "Ga", "As", "As", "As", "As", "As", "Ga", "Ga", "Ga", "Ga", "Ga", "As", "As", "As", "As", "As", "Ga", "Ga", "Ga", "Ga", "Ga", "As", "As", "As", "As", "As", "Ga", "Ga", "Ga", "Ga", "Ga", "As", "As", "As", "As", "As", "Ga", "Ga", "Ga", "Ga", "Ga", "As", "As", "As", "As", "As", "Ga", "Ga", "Ga", "Ga", "Ga", "As", "As", "As", "As", "As", "Ga", "Ga", "Ga", "Ga", "Ga", "As", "As", "As", "As", "As", "Ga", "Ga", "Ga", "Ga", "Ga", "Y", "Y", "As", "As", "As", "Y", "Y", "As", "Y", "As", "Y", "Au", "As", "Y", "Y", "Au", "Au", "Au", "Y", "Y", "Y", "Y", "Au", "Au", "Y", "Y", "Y", "Y", "Au", "Au", "Y", "Y", "Y", "Y", "Au", "Au"], "cartesian_positions_angstrom": [[1.549, 5.744, -16.061], [-2.909, 4.328, -15.994], [-0.925, 5.924, -14.657], [-0.95, 8.836, -14.838], [-0.886, 2.817, -14.55], [-6.082, 7.294, -14.516], [-3.819, 10.037, -14.594], [-4.303, 3.833, -13.4], [-2.33, 1.942, -12.384], [-0.481, 8.181, -12.07], [1.744, 5.857, -12.541], [-2.406, 5.946, -12.131], [-6.077, 5.831, -12.135], [-2.56, 10.119, -11.962], [-0.352, 3.828, -11.631], [3.52, 8.098, -11.343], [-4.339, 7.924, -11.168], [-2.813, 2.062, -9.908], [-1.422, 6.027, -9.834], [1.208, 6.03, -9.997], [-1.366, 10.148, -9.789], [-6.946, 6.009, -9.761], [2.02, 8.004, -8.674], [-2.046, 8.05, -8.584], [-1.996, 4.008, -8.561], [-5.993, 8.056, -8.642], [-6.026, 4.08, -8.496], [-4.005, 4.08, -7.083], [-0.004, 8.005, -7.127], [0.007, 3.97, -7.1], [-4.011, 11.972, -7.082], [-4.022, 8.018, -7.067], [-4.001, 2.012, -5.726], [-4.009, 6.034, -5.662], [-4.024, 10.008, -5.67], [0.001, 1.972, -5.7], [0.004, 5.999, -5.712], [2.005, 6.015, -4.253], [-2.005, 2.005, -4.253], [-2.005, 6.015, -4.253], [-2.005, 10.024, -4.253], [-6.015, 6.015, -4.253], [2.005, 8.019, -2.835], [-2.005, 4.01, -2.835], [-2.005, 8.019, -2.835], [-6.015, 4.01, -2.835], [2.005, 4.01, -2.835], [-4.01, 8.019, -1.418], [4.01, 8.019, -1.418], [0.0, 4.01, -1.418], [0.0, 8.019, -1.418], [-4.01, 4.01, -1.418], [-4.01, 10.024, 0.0], [0.0, 2.005, 0.0], [0.0, 6.015, 0.0], [-4.01, 2.005, 0.0], [-4.01, 6.015, 0.0], [-2.005, 6.015, 1.418], [-2.005, 10.024, 1.418], [-6.015, 6.015, 1.418], [2.005, 6.015, 1.418], [-2.005, 2.005, 1.418], [-2.005, 8.019, 2.835], [-6.015, 4.01, 2.835], [2.005, 4.01, 2.835], [2.005, 8.019, 2.835], [-2.005, 4.01, 2.835], [0.0, 4.01, 4.253], [0.0, 8.019, 4.253], [-4.01, 4.01, 4.253], [-4.01, 8.019, 4.253], [0.0, 0.0, 4.253], [0.083, 6.029, 5.65], [-3.994, 1.998, 5.701], [-4.02, 6.027, 5.684], [-4.023, 10.019, 5.693], [-0.068, 1.982, 5.71], [-1.93, 5.992, 6.971], [-2.008, 10.066, 7.047], [-6.066, 6.076, 7.066], [-2.06, 1.967, 7.209], [2.038, 6.051, 7.159], [-1.942, 4.078, 8.472], [-1.96, 8.002, 8.507], [-6.094, 4.055, 8.566], [1.886, 4.04, 8.59], [1.947, 7.924, 8.789], [-3.943, 4.799, 9.637], [-4.042, 7.33, 9.628], [-0.02, 0.966, 9.991], [-0.17, 7.099, 10.03], [-0.143, 3.988, 10.244], [-1.607, 10.091, 10.734], [2.199, 6.263, 11.577], [-3.527, 4.014, 11.932], [-3.601, 8.331, 11.878], [-7.361, 3.876, 12.257], [-1.772, 6.212, 12.776], [-5.568, 6.177, 12.123], [0.263, 8.39, 12.394], [-1.369, 2.151, 12.606], [0.755, 4.408, 13.558], [-0.948, 10.842, 14.094], [3.624, 7.645, 14.649], [-4.52, 5.828, 14.882], [-4.444, 8.693, 14.581], [0.724, 6.971, 15.136], [-2.318, 1.763, 15.462], [-2.088, 7.201, 15.713], [-5.874, 4.228, 16.614], [0.583, 2.586, 15.88], [-2.662, 4.328, 16.663], [-4.571, 10.976, 17.419], [-1.159, 9.505, 17.257], [-2.441, 1.047, 18.322], [1.319, 4.527, 17.932], [-4.11, 7.197, 17.898], [-0.38, 6.582, 18.873], [-6.18, 4.631, 19.483], [-0.882, 3.118, 19.735], [-3.265, 4.9, 19.495], [-3.068, 9.36, 19.503], [2.733, 7.697, 20.684], [-4.377, 1.704, 20.719], [-5.719, 8.366, 20.82], [-2.618, 6.819, 21.782], [0.374, 6.679, 21.906], [0.458, 1.565, 22.075]]}, "structure_relaxed_in_r2scan": {"lattice_angstrom": [[4.01, 8.019, 0.0], [-8.019, 4.01, 0.0], [-4.288, -1.889, 37.981]], "species": ["As", "Au", "Y", "As", "Au", "Y", "Y", "Y", "As", "Y", "As", "As", "As", "As", "Y", "Y", "Y", "Ga", "Ga", "Ga", "Ga", "Ga", "As", "As", "As", "As", "As", "Ga", "Ga", "Ga", "Ga", "Ga", "As", "As", "As", "As", "As", "Ga", "Ga", "Ga", "Ga", "Ga", "As", "As", "As", "As", "As", "Ga", "Ga", "Ga", "Ga", "Ga", "As", "As", "As", "As", "As", "Ga", "Ga", "Ga", "Ga", "Ga", "As", "As", "As", "As", "As", "Ga", "Ga", "Ga", "Ga", "Ga", "As", "As", "As", "As", "As", "Ga", "Ga", "Ga", "Ga", "Ga", "As", "As", "As", "As", "As", "Ga", "Ga", "Ga", "Ga", "Ga", "Y", "Y", "As", "As", "As", "Y", "Y", "As", "Y", "As", "Y", "Au", "As", "Y", "Y", "Au", "Au", "Au", "Y", "Y", "Y", "Y", "Au", "Au", "Y", "Y", "Y", "Y", "Au", "Au", "Y", "Y", "Y", "Y", "Au", "Au"], "cartesian_positions_angstrom": [[1.542, 5.654, -16.092], [-2.834, 4.407, -15.943], [-0.856, 5.916, -14.561], [-0.936, 8.816, -14.801], [-0.917, 2.82, -14.481], [-6.082, 7.18, -14.532], [-3.874, 9.993, -14.556], [-4.449, 3.777, -13.452], [-2.406, 2.003, -12.336], [-0.499, 8.177, -12.018], [1.703, 5.908, -12.494], [-2.415, 5.94, -12.076], [-6.126, 5.838, -12.094], [-2.558, 10.123, -11.924], [-0.359, 3.847, -11.618], [3.506, 8.147, -11.537], [-4.376, 7.919, -11.272], [-2.873, 2.064, -9.878], [-1.47, 6.021, -9.786], [1.142, 6.073, -9.981], [-1.411, 10.153, -9.733], [-6.951, 6.001, -9.718], [2.008, 8.031, -8.683], [-2.025, 8.05, -8.526], [-2.006, 3.983, -8.533], [-5.988, 8.074, -8.659], [-6.019, 4.096, -8.441], [-3.998, 4.096, -7.055], [0.021, 8.009, -7.112], [0.024, 3.962, -7.115], [-4.033, 11.978, -7.091], [-4.04, 8.027, -7.089], [-3.999, 2.019, -5.698], [-4.007, 6.056, -5.636], [-4.022, 10.012, -5.657], [0.004, 1.975, -5.682], [0.007, 5.994, -5.696], [2.005, 6.015, -4.253], [-2.005, 2.005, -4.253], [-2.005, 6.015, -4.253], [-2.005, 10.024, -4.253], [-6.015, 6.015, -4.253], [2.005, 8.019, -2.835], [-2.005, 4.01, -2.835], [-2.005, 8.019, -2.835], [-6.015, 4.01, -2.835], [2.005, 4.01, -2.835], [-4.01, 8.019, -1.418], [4.01, 8.019, -1.418], [0.0, 4.01, -1.418], [0.0, 8.019, -1.418], [-4.01, 4.01, -1.418], [-4.01, 10.024, 0.0], [0.0, 2.005, 0.0], [0.0, 6.015, 0.0], [-4.01, 2.005, 0.0], [-4.01, 6.015, 0.0], [-2.005, 6.015, 1.418], [-2.005, 10.024, 1.418], [-6.015, 6.015, 1.418], [2.005, 6.015, 1.418], [-2.005, 2.005, 1.418], [-2.005, 8.019, 2.835], [-6.015, 4.01, 2.835], [2.005, 4.01, 2.835], [2.005, 8.019, 2.835], [-2.005, 4.01, 2.835], [0.0, 4.01, 4.253], [0.0, 8.019, 4.253], [-4.01, 4.01, 4.253], [-4.01, 8.019, 4.253], [0.0, 0.0, 4.253], [0.086, 6.027, 5.627], [-4.009, 1.996, 5.675], [-4.015, 6.026, 5.669], [-4.025, 10.02, 5.682], [-0.07, 1.984, 5.689], [-1.921, 5.998, 6.964], [-2.009, 10.053, 7.064], [-6.065, 6.064, 7.058], [-2.075, 1.949, 7.193], [2.031, 6.028, 7.162], [-1.94, 4.062, 8.426], [-1.961, 7.997, 8.496], [-6.082, 4.038, 8.546], [1.866, 4.01, 8.559], [1.943, 7.93, 8.721], [-3.929, 4.805, 9.61], [-4.052, 7.337, 9.615], [-0.033, 1.01, 9.911], [-0.136, 7.106, 10.003], [-0.148, 3.908, 10.21], [-1.558, 10.13, 10.772], [2.2, 6.323, 11.713], [-3.518, 4.068, 11.926], [-3.628, 8.351, 11.856], [-7.375, 3.945, 12.194], [-1.723, 6.282, 12.777], [-5.539, 6.176, 12.201], [0.252, 8.433, 12.451], [-1.356, 2.204, 12.63], [0.733, 4.4, 13.552], [-0.956, 10.872, 14.122], [3.524, 7.619, 14.535], [-4.545, 5.836, 14.914], [-4.451, 8.676, 14.621], [0.737, 6.905, 15.244], [-2.371, 1.805, 15.421], [-2.06, 7.244, 15.723], [-5.827, 4.309, 16.729], [0.597, 2.612, 15.881], [-2.573, 4.395, 16.581], [-4.456, 11.067, 17.353], [-1.142, 9.549, 17.217], [-2.506, 0.962, 18.32], [1.341, 4.666, 17.81], [-4.151, 7.206, 17.884], [-0.453, 6.588, 18.891], [-6.085, 4.644, 19.59], [-0.88, 3.073, 19.66], [-3.147, 4.943, 19.392], [-3.072, 9.346, 19.507], [2.754, 7.663, 20.598], [-4.443, 1.616, 20.737], [-5.784, 8.373, 20.827], [-2.63, 6.736, 21.767], [0.433, 6.655, 21.975], [0.444, 1.571, 22.021]]}}], "notes_on_the_results": {"notes": ["in cell 1 the two interfaces together are rich in the semiconductor's anions, as the search could choose among a face's endings and add atoms; a real contact with fewer to draw on could have another barrier", "at electron barriers under 0.23 eV the Fermi level is inside r²SCAN's own conduction band, whose electrons may hold the barrier up", "in its cell the two crystals have mixed, so the interface isn't abrupt: the barrier there is that of the mixed layer found, and not of the contact's own crystal and face, and the interface energy includes the heat of that reaction, as far as this thin cell and short search let it go", "the search could add or remove atoms at the chemical potentials given, as if from a reservoir, and the interface energy includes what that gained; had the two crystals been their only source, with pure elements left over, the same cells would give −0.97 J/m², or less if those elements reacted in turn", "the calculated gap is 0.2 to 0.4 eV narrower than the measured one"]}, "run_times": ["structure search with the learned potential PET-MAD (128 atoms): 700 s on 16 vCPUs (AMD EPYC).", "r²SCAN relaxation in our DFT code (128 atoms): 172 s on 16 vCPUs (AMD EPYC).", "r²SCAN single point in our DFT code (128 atoms): 433 s on 60 vCPUs (Intel Xeon)."]}